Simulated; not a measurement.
{"formula": "Cd3(PO4)2", "space_group": "P2_1/c", "property": "orbital make-up of the electronic states", "method": {"name": "r²SCAN, with Löwdin's projections of the states", "program": "our DFT code", "known_error": "In our tests on 61 crystals, our DFT code and VASP agreed within 0.05 eV on a centre and 1 point on a share nine times in ten, but another choice of orbitals often changes a share by 10 to 60% of itself, and typically moves a centre by 0.1 eV, or by 0.3 for an early metal's d and 0.7 for a metal's p."}, "notes": ["Our DFT code projects the states on free atoms' orbitals, made orthogonal by Löwdin's method, and our own script averages over energy, so counts and shares are approximate.", "A shell's centre is the mean energy of the middle 80% of its filled states, over all its element's atoms, and its marks are the means around their 10% and 90% points. Its count includes its share of the bonds, so a formally empty shell has one too.", "What a shell has below the lowest energy that is counted, as in the 2s bands of N, O and F, is left out, so its count can be short.", "In our tests against measurement (in arXiv:1505.05245 and arXiv:2007.11150), r²SCAN put the d states of Zn and Cd 1.6 to 3.2 eV too high.", "Energies are from the valence-band top, and states are counted down to −12 eV, or −17 for Cd 4d. A shell may have gaps between its marks, so its centre is a mean and needn't be a level. Weight in a distant band can pull a mark far out, and the centre too.", "The shares of the highest filled and the lowest empty state are means over any states that are degenerate with them. Those within 0.3 eV can differ, since a flatter band nearby can outweigh that state.", "The remaining notes are on the crystal's structure and ground state.", "The gap in r²SCAN is typically 20 to 30% too narrow, by our tests."], "caution": "Some of these results are doubtful; see the notes after them.", "structure": {"cell": {"a": 5.252, "b": 9.715, "c": 8.609, "beta": 127.88}, "sites": [["Cd", "2a", 0, 0, 0], ["Cd", "4e", 0.1611, 0.1341, 0.6731], ["P", "4e", 0.3248, 0.6855, 0.3233], ["O", "4e", 0.0719, 0.5925, 0.149], ["O", "4e", 0.2137, 0.6632, 0.7824], ["O", "4e", 0.3656, 0.6333, 0.5074], ["O", "4e", 0.3514, 0.173, 0.1436]], "relaxed_in": "r²SCAN", "starting_structure": "a guess, made by putting other elements into another crystal's structure, and relaxing or resizing it with learned potentials"}, "values": {"filled_shells": {"Cd 4d": {"electrons_per_atom": 9.9, "centre_eV": -6.41, "lower_mark_eV": -7.2, "upper_mark_eV": -4.4}, "P 3p": {"electrons_per_atom": 1.0, "centre_eV": -5.12, "lower_mark_eV": -7.2, "upper_mark_eV": -2.8}, "O 2p": {"electrons_per_atom": 5.1, "centre_eV": -3.0, "lower_mark_eV": -6.9, "upper_mark_eV": -0.7}}, "shares_within_0.3_eV_of_the_valence_band_top_percent": {"O 2p": 89, "Cd 4d": 10, "the rest": 1}, "shares_within_0.3_eV_of_the_conduction_band_bottom_percent": {"O 2p": 5, "the rest": 95}, "shares_of_the_highest_filled_state_percent": {"O 2p": 88, "Cd 4d": 11, "the rest": 1}, "shares_of_the_lowest_empty_state_percent": {"O 2p": 2, "the rest": 98}}, "ground_state": {"method": "r²SCAN", "program": "our DFT code", "energy_above_hull_meV_per_atom": 0, "magnetic_order": "none"}, "notes_on_the_results": {"notes": ["The rest of the states lies in shells that aren't named, such as most elements' outer s, or in no orbital, as between the atoms. At the conduction-band bottom it is so large that the named shells are a poor description. Most metals' empty p shells aren't projected on, so their neighbours' counts and shares take in part of that weight.", "The remaining notes are on the crystal's structure and ground state.", "The crystal's relaxation moved far from the starting structure."]}, "run_times": {"this_property": ["Our DFT code, r²SCAN single point with density of states (26 atoms, 60 k-points, 528-point k-mesh for the density of states): 65 s on 16 vCPUs (Intel Xeon)."]}}